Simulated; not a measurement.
{"material": "amorphous Ti₀.₈Hf₀.₂O₁.₂₂N₀.₅₂ on GaN", "family": "amorphous insulators on GaN and silicon carbide", "design": {"channel": "GaN", "host": "Ti", "guest": "Hf", "share": 0.2, "nitrogen": 0.3}, "what": "one periodic stack of amorphous Ti₀.₈Hf₀.₂O₁.₂₂N₀.₅₂ and GaN(0001), with two interfaces", "formula": "Ga120Hf8Ti33H18N144O55", "method": "Quenched from the melt with the learned potential PET-MAD, and partly relaxed in r²SCAN with the channel's inner planes held. The barriers use this stack's line-up, HSE06 edges for the channel, and dielectric-dependent PBE0 edges for the vibrating glass. The channel is two mirrored halves, whose backs are capped with hydrogen and face each other across a gap.", "check_against_measurements": {"summary": "Barriers for holes were compared with 18 photoemission values from three groups, mostly of simple oxides on GaN. A change of insulator within one group's values was 0.63 eV off, against 1.03 eV for predicting no change, but among the metal oxides alone it was hardly better than predicting no change. Barriers for electrons failed the same check (1.6 eV off, no better than no change), and oxynitrides, the interface's own dipole and the other properties are unchecked.", "properties": {"barrier for holes": {"bar": "missed, with an error in a change of 0.63 eV, where 0.5 was allowed and predicting no change gives 1.03", "least_change_taken_as_resolved": "0.65 eV"}}, "failed": {"barrier for electrons": "an error in a change of 1.63 eV, against a bar of 0.50 and 1.60 for predicting no change"}}, "known_limit": "Against 12 measured cases on GaN and SiC, ten of this method's conduction edges were within about 0.8 eV, as often high as low. MgO's was about 3 eV too low, and that of an oxide of Al and Ti 1.5 eV too high. So a change in the barrier for electrons between insulators was no better than predicting none.", "caveats": ["By our own rule, a cell is partly crystallised if its cations' strongest Bragg peak is over half a perfect crystal's. Glassy ones have 0.15 to 0.4 of it, and some lie between.", "The hybrid's gaps of these glasses can miss those of real films by about 2 eV either way. Silica's is 9.9 eV against a measured 8.9 (Afanas'ev and Stesmans, 2000), and MgO's barriers on GaN are 2.3 eV for holes and 0.1 for electrons, against a measured 1.2 and 2.8 (Supardan and colleagues, 2019)."], "against_photoemission": "This very pair wasn't compared. In the check's TiO₂ on GaN, the insulator's conduction edge over the channel's valence edge is 0.53 eV above one group's measured value, and the barrier for holes is 0.34 eV above one group's measured value. Nitrogen moves the valence edge, and this design may miss by another amount.", "quench_ps": 13.8, "partly_crystallised": false, "strongest_bragg_peak_of_the_cations": 0.284, "barriers_ev": {"electrons": 0.472, "holes": -0.247}, "r2scan_gap_at_one_k_point_ev": 2.073, "largest_force_left_ev_angstrom": 0.111, "structure_from_learned_potential": {"lattice_angstrom": [[9.567, 5.524, 0.0], [-9.567, 5.524, 0.0], [0.0, 0.0, 45.407]], "sites_fractional": [["Ga", 0.9985, 0.5015, 0.6164], ["Ga", 0.1676, 0.8333, 0.6148], ["Ga", 0.9994, 0.0022, 0.6163], ["Ga", 0.1668, 0.331, 0.6178], ["Ga", 0.3347, 0.6674, 0.6161], ["Ga", 0.3341, 0.1678, 0.6176], ["Ga", 0.4999, 0.5005, 0.6185], ["Ga", 0.6653, 0.8368, 0.6182], ["Ga", 0.5, 0.001, 0.6197], ["Ga", 0.6669, 0.338, 0.6181], ["Ga", 0.8319, 0.6681, 0.6154], ["Ga", 0.8314, 0.1672, 0.6193], ["N", 0.1668, 0.6641, 0.6024], ["N", 0.3351, 0.0021, 0.6037], ["N", 0.1676, 0.1659, 0.6032], ["N", 0.3326, 0.4978, 0.604], ["N", 0.501, 0.8373, 0.6033], ["N", 0.5005, 0.3356, 0.6038], ["N", 0.6634, 0.669, 0.6037], ["N", 0.8314, 0.0027, 0.6036], ["N", 0.6665, 0.1696, 0.605], ["N", 0.8317, 0.5007, 0.6023], ["N", 0.0003, 0.8359, 0.6029], ["N", 0.9998, 0.3326, 0.6048], ["Ga", 0.1667, 0.6658, 0.5599], ["Ga", 0.3346, 0.0009, 0.5607], ["Ga", 0.1672, 0.1666, 0.5604], ["Ga", 0.3335, 0.4994, 0.5608], ["Ga", 0.5008, 0.8346, 0.5607], ["Ga", 0.5005, 0.3339, 0.5608], ["Ga", 0.6656, 0.667, 0.5607], ["Ga", 0.8325, 0.0004, 0.5607], ["Ga", 0.6666, 0.1669, 0.5615], ["Ga", 0.8327, 0.4995, 0.56], ["Ga", 0.0, 0.8339, 0.5601], ["Ga", 0.9997, 0.3327, 0.5611], ["N", 0.0, 0.5, 0.5466], ["N", 0.1667, 0.8333, 0.5466], ["N", 0.0, 0.0, 0.5466], ["N", 0.1667, 0.3333, 0.5466], ["N", 0.3333, 0.6667, 0.5466], ["N", 0.3333, 0.1667, 0.5466], ["N", 0.5, 0.5, 0.5466], ["N", 0.6667, 0.8333, 0.5466], ["N", 0.5, 0.0, 0.5466], ["N", 0.6667, 0.3333, 0.5466], ["N", 0.8333, 0.6667, 0.5466], ["N", 0.8333, 0.1667, 0.5466], ["Ga", 0.0, 0.5, 0.5035], ["Ga", 0.1667, 0.8333, 0.5035], ["Ga", 0.0, 0.0, 0.5035], ["Ga", 0.1667, 0.3333, 0.5035], ["Ga", 0.3333, 0.6667, 0.5035], ["Ga", 0.3333, 0.1667, 0.5035], ["Ga", 0.5, 0.5, 0.5035], ["Ga", 0.6667, 0.8333, 0.5035], ["Ga", 0.5, 0.0, 0.5035], ["Ga", 0.6667, 0.3333, 0.5035], ["Ga", 0.8333, 0.6667, 0.5035], ["Ga", 0.8333, 0.1667, 0.5035], ["N", 0.1667, 0.6667, 0.4894], ["N", 0.3333, 1.0, 0.4894], ["N", 0.1667, 0.1667, 0.4894], ["N", 0.3333, 0.5, 0.4894], ["N", 0.5, 0.8333, 0.4894], ["N", 0.5, 0.3333, 0.4894], ["N", 0.6667, 0.6667, 0.4894], ["N", 0.8333, 1.0, 0.4894], ["N", 0.6667, 0.1667, 0.4894], ["N", 0.8333, 0.5, 0.4894], ["N", 0.0, 0.8333, 0.4894], ["N", 1.0, 0.3333, 0.4894], ["Ga", 0.1667, 0.6667, 0.4463], ["Ga", 0.3333, 1.0, 0.4463], ["Ga", 0.1667, 0.1667, 0.4463], ["Ga", 0.3333, 0.5, 0.4463], ["Ga", 0.5, 0.8333, 0.4463], ["Ga", 0.5, 0.3333, 0.4463], ["Ga", 0.6667, 0.6667, 0.4463], ["Ga", 0.8333, 1.0, 0.4463], ["Ga", 0.6667, 0.1667, 0.4463], ["Ga", 0.8333, 0.5, 0.4463], ["Ga", 0.0, 0.8333, 0.4463], ["Ga", 1.0, 0.3333, 0.4463], ["N", 0.0, 0.5, 0.4322], ["N", 0.1667, 0.8333, 0.4322], ["N", 0.0, 0.0, 0.4322], ["N", 0.1667, 0.3333, 0.4322], ["N", 0.3333, 0.6667, 0.4322], ["N", 0.3333, 0.1667, 0.4322], ["N", 0.5, 0.5, 0.4322], ["N", 0.6667, 0.8333, 0.4322], ["N", 0.5, 0.0, 0.4322], ["N", 0.6667, 0.3333, 0.4322], ["N", 0.8333, 0.6667, 0.4322], ["N", 0.8333, 0.1667, 0.4322], ["Ga", 0.0, 0.5, 0.3891], ["Ga", 0.1667, 0.8333, 0.3891], ["Ga", 0.0, 0.0, 0.3891], ["Ga", 0.1667, 0.3333, 0.3891], ["Ga", 0.3333, 0.6667, 0.3891], ["Ga", 0.3333, 0.1667, 0.3891], ["Ga", 0.5, 0.5, 0.3891], ["Ga", 0.6667, 0.8333, 0.3891], ["Ga", 0.5, 0.0, 0.3891], ["Ga", 0.6667, 0.3333, 0.3891], ["Ga", 0.8333, 0.6667, 0.3891], ["Ga", 0.8333, 0.1667, 0.3891], ["N", 0.1667, 0.6667, 0.375], ["N", 0.3333, 1.0, 0.375], ["N", 0.1667, 0.1667, 0.375], ["N", 0.3333, 0.5, 0.375], ["N", 0.5, 0.8333, 0.375], ["N", 0.5, 0.3333, 0.375], ["N", 0.6667, 0.6667, 0.375], ["N", 0.8333, 1.0, 0.375], ["N", 0.6667, 0.1667, 0.375], ["N", 0.8333, 0.5, 0.375], ["N", 0.0, 0.8333, 0.375], ["N", 1.0, 0.3333, 0.375], ["H", 0.3333, 1.0, 0.3526], ["H", 0.1667, 0.1667, 0.3526], ["H", 0.3333, 0.5, 0.3526], ["H", 0.5, 0.8333, 0.3526], ["H", 0.6667, 0.6667, 0.3526], ["H", 0.6667, 0.1667, 0.3526], ["H", 0.8333, 0.5, 0.3526], ["H", 0.0, 0.8333, 0.3526], ["H", 1.0, 0.3333, 0.3526], ["Ga", 0.0019, 0.4997, 0.0015], ["Ga", 0.1617, 0.8318, 1.0], ["Ga", 0.9968, 0.999, 0.0011], ["Ga", 0.1679, 0.3299, 0.0033], ["Ga", 0.3325, 0.6642, 0.0016], ["Ga", 0.3334, 0.1611, 0.9993], ["Ga", 0.5014, 0.4944, 0.9985], ["Ga", 0.6642, 0.8306, 0.0029], ["Ga", 0.4947, 0.9966, 0.0012], ["Ga", 0.6705, 0.3351, 0.9979], ["Ga", 0.8369, 0.6705, 0.9976], ["Ga", 0.8311, 0.1654, 0.9997], ["N", 0.1667, 0.6675, 0.0141], ["N", 0.3281, 0.9958, 0.015], ["N", 0.1667, 0.1628, 0.0143], ["N", 0.3366, 0.4981, 0.0146], ["N", 0.4973, 0.8315, 0.0148], ["N", 0.5018, 0.3287, 0.0134], ["N", 0.6665, 0.662, 0.0137], ["N", 0.83, 0.0009, 0.0149], ["N", 0.6637, 0.1659, 0.0131], ["N", 0.8354, 0.5025, 0.0132], ["N", 0.9977, 0.8329, 0.0145], ["N", 0.9997, 0.3308, 0.0145], ["Ga", 0.1668, 0.6674, 0.0574], ["Ga", 0.3323, 0.9996, 0.0575], ["Ga", 0.167, 0.1655, 0.0575], ["Ga", 0.3349, 0.5001, 0.0576], ["Ga", 0.4996, 0.8334, 0.0578], ["Ga", 0.5005, 0.3327, 0.0566], ["Ga", 0.6669, 0.6651, 0.0569], ["Ga", 0.8332, 0.0008, 0.0576], ["Ga", 0.6663, 0.1672, 0.0567], ["Ga", 0.833, 0.5006, 0.0567], ["Ga", 0.9994, 0.8327, 0.0572], ["Ga", 0.9995, 0.3327, 0.0576], ["N", 0.0, 0.5, 0.0713], ["N", 0.1667, 0.8333, 0.0713], ["N", 0.0, 0.0, 0.0713], ["N", 0.1667, 0.3333, 0.0713], ["N", 0.3333, 0.6667, 0.0713], ["N", 0.3333, 0.1667, 0.0713], ["N", 0.5, 0.5, 0.0713], ["N", 0.6667, 0.8333, 0.0713], ["N", 0.5, 0.0, 0.0713], ["N", 0.6667, 0.3333, 0.0713], ["N", 0.8333, 0.6667, 0.0713], ["N", 0.8333, 0.1667, 0.0713], ["Ga", 0.0, 0.5, 0.1144], ["Ga", 0.1667, 0.8333, 0.1144], ["Ga", 0.0, 0.0, 0.1144], ["Ga", 0.1667, 0.3333, 0.1144], ["Ga", 0.3333, 0.6667, 0.1144], ["Ga", 0.3333, 0.1667, 0.1144], ["Ga", 0.5, 0.5, 0.1144], ["Ga", 0.6667, 0.8333, 0.1144], ["Ga", 0.5, 0.0, 0.1144], ["Ga", 0.6667, 0.3333, 0.1144], ["Ga", 0.8333, 0.6667, 0.1144], ["Ga", 0.8333, 0.1667, 0.1144], ["N", 0.1667, 0.6667, 0.1285], ["N", 0.3333, 1.0, 0.1285], ["N", 0.1667, 0.1667, 0.1285], ["N", 0.3333, 0.5, 0.1285], ["N", 0.5, 0.8333, 0.1285], ["N", 0.5, 0.3333, 0.1285], ["N", 0.6667, 0.6667, 0.1285], ["N", 0.8333, 1.0, 0.1285], ["N", 0.6667, 0.1667, 0.1285], ["N", 0.8333, 0.5, 0.1285], ["N", 0.0, 0.8333, 0.1285], ["N", 1.0, 0.3333, 0.1285], ["Ga", 0.1667, 0.6667, 0.1716], ["Ga", 0.3333, 1.0, 0.1716], ["Ga", 0.1667, 0.1667, 0.1716], ["Ga", 0.3333, 0.5, 0.1716], ["Ga", 0.5, 0.8333, 0.1716], ["Ga", 0.5, 0.3333, 0.1716], ["Ga", 0.6667, 0.6667, 0.1716], ["Ga", 0.8333, 1.0, 0.1716], ["Ga", 0.6667, 0.1667, 0.1716], ["Ga", 0.8333, 0.5, 0.1716], ["Ga", 0.0, 0.8333, 0.1716], ["Ga", 1.0, 0.3333, 0.1716], ["N", 0.0, 0.5, 0.1857], ["N", 0.1667, 0.8333, 0.1857], ["N", 0.0, 0.0, 0.1857], ["N", 0.1667, 0.3333, 0.1857], ["N", 0.3333, 0.6667, 0.1857], ["N", 0.3333, 0.1667, 0.1857], ["N", 0.5, 0.5, 0.1857], ["N", 0.6667, 0.8333, 0.1857], ["N", 0.5, 0.0, 0.1857], ["N", 0.6667, 0.3333, 0.1857], ["N", 0.8333, 0.6667, 0.1857], ["N", 0.8333, 0.1667, 0.1857], ["Ga", 0.0, 0.5, 0.2288], ["Ga", 0.1667, 0.8333, 0.2288], ["Ga", 0.0, 0.0, 0.2288], ["Ga", 0.1667, 0.3333, 0.2288], ["Ga", 0.3333, 0.6667, 0.2288], ["Ga", 0.3333, 0.1667, 0.2288], ["Ga", 0.5, 0.5, 0.2288], ["Ga", 0.6667, 0.8333, 0.2288], ["Ga", 0.5, 0.0, 0.2288], ["Ga", 0.6667, 0.3333, 0.2288], ["Ga", 0.8333, 0.6667, 0.2288], ["Ga", 0.8333, 0.1667, 0.2288], ["N", 0.1667, 0.6667, 0.2429], ["N", 0.3333, 1.0, 0.2429], ["N", 0.1667, 0.1667, 0.2429], ["N", 0.3333, 0.5, 0.2429], ["N", 0.5, 0.8333, 0.2429], ["N", 0.5, 0.3333, 0.2429], ["N", 0.6667, 0.6667, 0.2429], ["N", 0.8333, 1.0, 0.2429], ["N", 0.6667, 0.1667, 0.2429], ["N", 0.8333, 0.5, 0.2429], ["N", 0.0, 0.8333, 0.2429], ["N", 1.0, 0.3333, 0.2429], ["H", 0.3333, 1.0, 0.2654], ["H", 0.1667, 0.1667, 0.2654], ["H", 0.3333, 0.5, 0.2654], ["H", 0.5, 0.8333, 0.2654], ["H", 0.6667, 0.6667, 0.2654], ["H", 0.6667, 0.1667, 0.2654], ["H", 0.8333, 0.5, 0.2654], ["H", 0.0, 0.8333, 0.2654], ["H", 1.0, 0.3333, 0.2654], ["O", 0.8932, 0.5619, 0.9114], ["Ti", 0.4549, 0.1308, 0.6838], ["N", 0.8383, 0.5315, 0.7051], ["Hf", 0.6417, 0.041, 0.8963], ["N", 0.1509, 0.177, 0.7097], ["O", 0.8291, 0.1752, 0.6615], ["O", 0.4704, 0.6989, 0.7592], ["N", 0.5414, 0.1925, 0.7848], ["O", 0.0018, 0.6251, 0.8569], ["O", 0.6539, 0.6746, 0.9155], ["N", 0.1607, 0.4203, 0.7581], ["N", 0.3231, 0.1463, 0.9568], ["O", 0.0161, 0.1142, 0.8728], ["O", 0.2657, 0.6662, 0.867], ["Ti", 0.9771, 0.6679, 0.8188], ["O", 0.0243, 0.49, 0.9604], ["O", 0.4179, 0.159, 0.8479], ["Ti", 0.1563, 0.4955, 0.7182], ["N", 0.4742, 0.8079, 0.7032], ["Hf", 0.6714, 0.4255, 0.7974], ["O", 0.448, 0.9703, 0.9616], ["O", 0.6497, 0.9952, 0.744], ["O", 0.4638, 0.0844, 0.9061], ["O", 0.6505, 0.8157, 0.9621], ["O", 0.5459, 0.7481, 0.8138], ["Ti", 0.9586, 0.2571, 0.877], ["Ti", 0.4546, 0.2686, 0.7502], ["O", 0.7738, 0.8379, 0.7749], ["N", 0.9479, 0.3716, 0.85], ["Ti", 0.3336, 0.8225, 0.6827], ["O", 0.9657, 0.5015, 0.6565], ["O", 0.1634, 0.7996, 0.6545], ["Hf", 0.3807, 0.528, 0.7849], ["O", 0.3234, 0.6375, 0.9608], ["O", 0.2051, 0.8462, 0.9064], ["N", 0.3563, 0.3458, 0.7664], ["Ti", 0.0062, 0.6812, 0.6771], ["O", 0.0124, 0.8457, 0.8122], ["N", 0.781, 0.2603, 0.8991], ["Ti", 0.8547, 0.3355, 0.9369], ["O", 0.7797, 0.0708, 0.863], ["O", 0.5006, 0.498, 0.6603], ["O", 0.7169, 0.3729, 0.9567], ["O", 0.1634, 0.3759, 0.8667], ["O", 0.6693, 0.355, 0.6598], ["O", 0.6674, 0.678, 0.6999], ["Ti", 0.8708, 0.9496, 0.8788], ["Ti", 0.5426, 0.1293, 0.8254], ["Hf", 0.8239, 0.4461, 0.8689], ["O", 0.0406, 0.0982, 0.7743], ["N", 0.8295, 0.6681, 0.6569], ["Hf", 0.6527, 0.9964, 0.694], ["O", 0.4956, 0.5471, 0.8617], ["O", 0.0446, 0.566, 0.7436], ["O", 0.6838, 0.3025, 0.8347], ["O", 0.1488, 0.8378, 0.9585], ["O", 0.9523, 0.9855, 0.9618], ["O", 0.1631, 0.6597, 0.698], ["Ti", 0.6781, 0.1433, 0.7694], ["O", 0.8459, 0.2971, 0.7744], ["Ti", 0.9935, 0.153, 0.684], ["N", 0.5117, 0.9666, 0.8559], ["Ti", 0.3348, 0.309, 0.9415], ["Ti", 0.3311, 0.4291, 0.88], ["N", 0.4933, 0.0008, 0.6616], ["Ti", 0.9129, 0.6263, 0.7449], ["O", 0.3611, 0.6809, 0.6562], ["N", 0.8703, 0.5624, 0.7837], ["N", 0.0175, 0.8256, 0.749], ["O", 0.165, 0.2948, 0.6581], ["O", 0.7736, 0.9641, 0.9122], ["N", 0.3196, 0.4898, 0.7029], ["Ti", 0.636, 0.6475, 0.8364], ["Ti", 0.467, 0.23, 0.8849], ["N", 0.5003, 0.4658, 0.9563], ["Ti", 0.4732, 0.6537, 0.6851], ["Hf", 0.6862, 0.5209, 0.9316], ["Ti", 0.9646, 0.9078, 0.779], ["O", 0.651, 0.1802, 0.7052], ["N", 0.1024, 0.6004, 0.8065], ["Ti", 0.0108, 0.7483, 0.9249], ["O", 0.2614, 0.4947, 0.8185], ["N", 0.3415, 0.2808, 0.8998], ["Ti", 0.3248, 0.9863, 0.9399], ["O", 0.351, 0.1852, 0.6583], ["O", 0.4505, 0.2893, 0.7079], ["Ti", 0.1389, 0.5264, 0.8416], ["N", 0.7535, 0.831, 0.849], ["O", 0.2643, 0.0953, 0.7509], ["N", 0.6473, 0.0225, 0.8015], ["N", 0.3125, 0.9765, 0.7033], ["Ti", 0.1726, 0.2423, 0.7525], ["O", 0.6305, 0.4212, 0.7538], ["O", 0.6323, 0.3996, 0.8923], ["Ti", 0.8332, 0.8503, 0.6822], ["Ti", 0.1599, 0.9808, 0.7218], ["Ti", 0.3476, 0.8353, 0.8827], ["Ti", 0.1666, 0.4704, 0.9421], ["Ti", 0.6185, 0.8523, 0.7732], ["O", 0.9996, 0.3397, 0.703], ["Ti", 0.6906, 0.5381, 0.6806], ["O", 0.5573, 0.5232, 0.8024], ["O", 0.9425, 0.8528, 0.9069], ["O", 0.9719, 0.0094, 0.6566], ["Ti", 0.82, 0.8535, 0.9403], ["Ti", 0.6397, 0.9212, 0.8358], ["O", 0.324, 0.5125, 0.9149], ["Hf", 0.8259, 0.3502, 0.6855], ["O", 0.0345, 0.3686, 0.9146], ["O", 0.9987, 0.838, 0.6942], ["N", 0.8509, 0.6959, 0.9551], ["O", 0.8243, 0.1922, 0.9593], ["Hf", 0.4957, 0.6949, 0.9327], ["N", 0.8452, 0.0004, 0.7037], ["O", 0.1851, 0.3331, 0.961], ["N", 0.4739, 0.8363, 0.9089], ["Ti", 0.0221, 0.4648, 0.7771], ["O", 0.7632, 0.567, 0.8366], ["O", 0.672, 0.8478, 0.6597], ["Ti", 0.3095, 0.3217, 0.6857]]}, "structure_after_r2scan": {"lattice_angstrom": [[9.567, 5.524, 0.0], [-9.567, 5.524, 0.0], [0.0, 0.0, 45.407]], "sites_fractional": [["Ga", 0.998, 0.5006, 0.6167], ["Ga", 0.1674, 0.8324, 0.6154], ["Ga", 0.9986, 0.0014, 0.6166], ["Ga", 0.1665, 0.3297, 0.6183], ["Ga", 0.3344, 0.6667, 0.6166], ["Ga", 0.3336, 0.1669, 0.6179], ["Ga", 0.4997, 0.4996, 0.6187], ["Ga", 0.665, 0.8361, 0.6187], ["Ga", 0.4993, 0.9997, 0.6201], ["Ga", 0.6664, 0.3371, 0.6184], ["Ga", 0.8315, 0.6669, 0.6158], ["Ga", 0.8308, 0.1663, 0.6194], ["N", 0.1666, 0.6635, 0.6027], ["N", 0.3345, 0.001, 0.6039], ["N", 0.1671, 0.1648, 0.6033], ["N", 0.3322, 0.497, 0.6043], ["N", 0.5006, 0.8362, 0.6036], ["N", 0.5001, 0.3347, 0.6039], ["N", 0.6634, 0.6685, 0.6039], ["N", 0.8309, 0.002, 0.6037], ["N", 0.666, 0.1688, 0.6051], ["N", 0.8313, 0.4999, 0.6024], ["N", 0.0001, 0.8352, 0.6032], ["N", 0.9997, 0.332, 0.6049], ["Ga", 0.1667, 0.6658, 0.5602], ["Ga", 0.3345, 0.0008, 0.5609], ["Ga", 0.1671, 0.1665, 0.5606], ["Ga", 0.3333, 0.4993, 0.5611], ["Ga", 0.5007, 0.8346, 0.561], ["Ga", 0.5004, 0.3339, 0.561], ["Ga", 0.6656, 0.6671, 0.5609], ["Ga", 0.8324, 0.0003, 0.5609], ["Ga", 0.6665, 0.1668, 0.5617], ["Ga", 0.8326, 0.4995, 0.5602], ["Ga", 0.0, 0.8339, 0.5603], ["Ga", 0.9998, 0.3327, 0.5613], ["N", 0.0, 0.5, 0.5466], ["N", 0.1667, 0.8333, 0.5466], ["N", 0.0, 0.0, 0.5466], ["N", 0.1667, 0.3333, 0.5466], ["N", 0.3333, 0.6667, 0.5466], ["N", 0.3333, 0.1667, 0.5466], ["N", 0.5, 0.5, 0.5466], ["N", 0.6667, 0.8333, 0.5466], ["N", 0.5, 0.0, 0.5466], ["N", 0.6667, 0.3333, 0.5466], ["N", 0.8333, 0.6667, 0.5466], ["N", 0.8333, 0.1667, 0.5466], ["Ga", 0.0, 0.5, 0.5035], ["Ga", 0.1667, 0.8333, 0.5035], ["Ga", 0.0, 0.0, 0.5035], ["Ga", 0.1667, 0.3333, 0.5035], ["Ga", 0.3333, 0.6667, 0.5035], ["Ga", 0.3333, 0.1667, 0.5035], ["Ga", 0.5, 0.5, 0.5035], ["Ga", 0.6667, 0.8333, 0.5035], ["Ga", 0.5, 0.0, 0.5035], ["Ga", 0.6667, 0.3333, 0.5035], ["Ga", 0.8333, 0.6667, 0.5035], ["Ga", 0.8333, 0.1667, 0.5035], ["N", 0.1667, 0.6667, 0.4894], ["N", 0.3333, 1.0, 0.4894], ["N", 0.1667, 0.1667, 0.4894], ["N", 0.3333, 0.5, 0.4894], ["N", 0.5, 0.8333, 0.4894], ["N", 0.5, 0.3333, 0.4894], ["N", 0.6667, 0.6667, 0.4894], ["N", 0.8333, 1.0, 0.4894], ["N", 0.6667, 0.1667, 0.4894], ["N", 0.8333, 0.5, 0.4894], ["N", 0.0, 0.8333, 0.4894], ["N", 1.0, 0.3333, 0.4894], ["Ga", 0.1667, 0.6667, 0.4463], ["Ga", 0.3333, 1.0, 0.4463], ["Ga", 0.1667, 0.1667, 0.4463], ["Ga", 0.3333, 0.5, 0.4463], ["Ga", 0.5, 0.8333, 0.4463], ["Ga", 0.5, 0.3333, 0.4463], ["Ga", 0.6667, 0.6667, 0.4463], ["Ga", 0.8333, 1.0, 0.4463], ["Ga", 0.6667, 0.1667, 0.4463], ["Ga", 0.8333, 0.5, 0.4463], ["Ga", 0.0, 0.8333, 0.4463], ["Ga", 1.0, 0.3333, 0.4463], ["N", 0.0, 0.5, 0.4322], ["N", 0.1667, 0.8333, 0.4322], ["N", 0.0, 0.0, 0.4322], ["N", 0.1667, 0.3333, 0.4322], ["N", 0.3333, 0.6667, 0.4322], ["N", 0.3333, 0.1667, 0.4322], ["N", 0.5, 0.5, 0.4322], ["N", 0.6667, 0.8333, 0.4322], ["N", 0.5, 0.0, 0.4322], ["N", 0.6667, 0.3333, 0.4322], ["N", 0.8333, 0.6667, 0.4322], ["N", 0.8333, 0.1667, 0.4322], ["Ga", 0.0, 0.5, 0.3891], ["Ga", 0.1667, 0.8333, 0.3891], ["Ga", 0.0, 0.0, 0.3891], ["Ga", 0.1667, 0.3333, 0.3891], ["Ga", 0.3333, 0.6667, 0.3891], ["Ga", 0.3333, 0.1667, 0.3891], ["Ga", 0.5, 0.5, 0.3891], ["Ga", 0.6667, 0.8333, 0.3891], ["Ga", 0.5, 0.0, 0.3891], ["Ga", 0.6667, 0.3333, 0.3891], ["Ga", 0.8333, 0.6667, 0.3891], ["Ga", 0.8333, 0.1667, 0.3891], ["N", 0.1667, 0.6667, 0.375], ["N", 0.3333, 1.0, 0.375], ["N", 0.1667, 0.1667, 0.375], ["N", 0.3333, 0.5, 0.375], ["N", 0.5, 0.8333, 0.375], ["N", 0.5, 0.3333, 0.375], ["N", 0.6667, 0.6667, 0.375], ["N", 0.8333, 1.0, 0.375], ["N", 0.6667, 0.1667, 0.375], ["N", 0.8333, 0.5, 0.375], ["N", 0.0, 0.8333, 0.375], ["N", 1.0, 0.3333, 0.375], ["H", 0.3333, 1.0, 0.3526], ["H", 0.1667, 0.1667, 0.3526], ["H", 0.3333, 0.5, 0.3526], ["H", 0.5, 0.8333, 0.3526], ["H", 0.6667, 0.6667, 0.3526], ["H", 0.6667, 0.1667, 0.3526], ["H", 0.8333, 0.5, 0.3526], ["H", 0.0, 0.8333, 0.3526], ["H", 1.0, 0.3333, 0.3526], ["Ga", 0.0038, 0.5015, 0.0014], ["Ga", 0.164, 0.8341, 0.0], ["Ga", 0.9986, 0.0006, 0.0012], ["Ga", 0.1694, 0.3318, 0.0029], ["Ga", 0.3344, 0.6659, 0.0013], ["Ga", 0.3351, 0.1633, 0.9992], ["Ga", 0.5034, 0.4962, 0.9981], ["Ga", 0.6661, 0.8321, 0.0027], ["Ga", 0.4965, 0.9984, 0.0011], ["Ga", 0.6725, 0.3369, 0.9976], ["Ga", 0.8392, 0.6723, 0.9976], ["Ga", 0.8326, 0.1669, 0.9994], ["N", 0.1689, 0.6694, 0.0142], ["N", 0.3302, 0.9978, 0.015], ["N", 0.1683, 0.1649, 0.0144], ["N", 0.3381, 0.4996, 0.0146], ["N", 0.4992, 0.8331, 0.0148], ["N", 0.5037, 0.3305, 0.0133], ["N", 0.6685, 0.6636, 0.0138], ["N", 0.8314, 0.0024, 0.0149], ["N", 0.6656, 0.1677, 0.0131], ["N", 0.8373, 0.5037, 0.0133], ["N", 0.0, 0.835, 0.0147], ["N", 0.0013, 0.3322, 0.0145], ["Ga", 0.167, 0.6676, 0.0573], ["Ga", 0.3324, 0.9999, 0.0574], ["Ga", 0.1672, 0.1659, 0.0574], ["Ga", 0.3351, 0.5003, 0.0573], ["Ga", 0.4998, 0.8335, 0.0576], ["Ga", 0.5008, 0.3329, 0.0564], ["Ga", 0.667, 0.6651, 0.0567], ["Ga", 0.8332, 0.0009, 0.0575], ["Ga", 0.6665, 0.1675, 0.0565], ["Ga", 0.8332, 0.5008, 0.0565], ["Ga", 0.9995, 0.8328, 0.0572], ["Ga", 0.9997, 0.3328, 0.0575], ["N", 0.0, 0.5, 0.0713], ["N", 0.1667, 0.8333, 0.0713], ["N", 0.0, 0.0, 0.0713], ["N", 0.1667, 0.3333, 0.0713], ["N", 0.3333, 0.6667, 0.0713], ["N", 0.3333, 0.1667, 0.0713], ["N", 0.5, 0.5, 0.0713], ["N", 0.6667, 0.8333, 0.0713], ["N", 0.5, 0.0, 0.0713], ["N", 0.6667, 0.3333, 0.0713], ["N", 0.8333, 0.6667, 0.0713], ["N", 0.8333, 0.1667, 0.0713], ["Ga", 0.0, 0.5, 0.1144], ["Ga", 0.1667, 0.8333, 0.1144], ["Ga", 0.0, 0.0, 0.1144], ["Ga", 0.1667, 0.3333, 0.1144], ["Ga", 0.3333, 0.6667, 0.1144], ["Ga", 0.3333, 0.1667, 0.1144], ["Ga", 0.5, 0.5, 0.1144], ["Ga", 0.6667, 0.8333, 0.1144], ["Ga", 0.5, 0.0, 0.1144], ["Ga", 0.6667, 0.3333, 0.1144], ["Ga", 0.8333, 0.6667, 0.1144], ["Ga", 0.8333, 0.1667, 0.1144], ["N", 0.1667, 0.6667, 0.1285], ["N", 0.3333, 1.0, 0.1285], ["N", 0.1667, 0.1667, 0.1285], ["N", 0.3333, 0.5, 0.1285], ["N", 0.5, 0.8333, 0.1285], ["N", 0.5, 0.3333, 0.1285], ["N", 0.6667, 0.6667, 0.1285], ["N", 0.8333, 1.0, 0.1285], ["N", 0.6667, 0.1667, 0.1285], ["N", 0.8333, 0.5, 0.1285], ["N", 0.0, 0.8333, 0.1285], ["N", 1.0, 0.3333, 0.1285], ["Ga", 0.1667, 0.6667, 0.1716], ["Ga", 0.3333, 1.0, 0.1716], ["Ga", 0.1667, 0.1667, 0.1716], ["Ga", 0.3333, 0.5, 0.1716], ["Ga", 0.5, 0.8333, 0.1716], ["Ga", 0.5, 0.3333, 0.1716], ["Ga", 0.6667, 0.6667, 0.1716], ["Ga", 0.8333, 1.0, 0.1716], ["Ga", 0.6667, 0.1667, 0.1716], ["Ga", 0.8333, 0.5, 0.1716], ["Ga", 0.0, 0.8333, 0.1716], ["Ga", 1.0, 0.3333, 0.1716], ["N", 0.0, 0.5, 0.1857], ["N", 0.1667, 0.8333, 0.1857], ["N", 0.0, 0.0, 0.1857], ["N", 0.1667, 0.3333, 0.1857], ["N", 0.3333, 0.6667, 0.1857], ["N", 0.3333, 0.1667, 0.1857], ["N", 0.5, 0.5, 0.1857], ["N", 0.6667, 0.8333, 0.1857], ["N", 0.5, 0.0, 0.1857], ["N", 0.6667, 0.3333, 0.1857], ["N", 0.8333, 0.6667, 0.1857], ["N", 0.8333, 0.1667, 0.1857], ["Ga", 0.0, 0.5, 0.2288], ["Ga", 0.1667, 0.8333, 0.2288], ["Ga", 0.0, 0.0, 0.2288], ["Ga", 0.1667, 0.3333, 0.2288], ["Ga", 0.3333, 0.6667, 0.2288], ["Ga", 0.3333, 0.1667, 0.2288], ["Ga", 0.5, 0.5, 0.2288], ["Ga", 0.6667, 0.8333, 0.2288], ["Ga", 0.5, 0.0, 0.2288], ["Ga", 0.6667, 0.3333, 0.2288], ["Ga", 0.8333, 0.6667, 0.2288], ["Ga", 0.8333, 0.1667, 0.2288], ["N", 0.1667, 0.6667, 0.2429], ["N", 0.3333, 1.0, 0.2429], ["N", 0.1667, 0.1667, 0.2429], ["N", 0.3333, 0.5, 0.2429], ["N", 0.5, 0.8333, 0.2429], ["N", 0.5, 0.3333, 0.2429], ["N", 0.6667, 0.6667, 0.2429], ["N", 0.8333, 1.0, 0.2429], ["N", 0.6667, 0.1667, 0.2429], ["N", 0.8333, 0.5, 0.2429], ["N", 0.0, 0.8333, 0.2429], ["N", 1.0, 0.3333, 0.2429], ["H", 0.3333, 1.0, 0.2654], ["H", 0.1667, 0.1667, 0.2654], ["H", 0.3333, 0.5, 0.2654], ["H", 0.5, 0.8333, 0.2654], ["H", 0.6667, 0.6667, 0.2654], ["H", 0.6667, 0.1667, 0.2654], ["H", 0.8333, 0.5, 0.2654], ["H", 0.0, 0.8333, 0.2654], ["H", 1.0, 0.3333, 0.2654], ["O", 0.8972, 0.5654, 0.9112], ["Ti", 0.4543, 0.1271, 0.6838], ["N", 0.8391, 0.5314, 0.7052], ["Hf", 0.6492, 0.0443, 0.897], ["N", 0.1506, 0.1741, 0.7099], ["O", 0.8291, 0.1745, 0.6613], ["O", 0.4754, 0.6964, 0.7594], ["N", 0.5428, 0.1915, 0.785], ["O", 0.0062, 0.6256, 0.8561], ["O", 0.6604, 0.6774, 0.9155], ["N", 0.163, 0.4178, 0.7577], ["N", 0.3245, 0.1499, 0.9569], ["O", 0.0242, 0.1198, 0.8731], ["O", 0.2722, 0.673, 0.8664], ["Ti", 0.9805, 0.6696, 0.8181], ["O", 0.0295, 0.4946, 0.9607], ["O", 0.4209, 0.1634, 0.8481], ["Ti", 0.159, 0.4929, 0.718], ["N", 0.4744, 0.8048, 0.7037], ["Hf", 0.6706, 0.4252, 0.7976], ["O", 0.4532, 0.977, 0.9616], ["O", 0.6499, 0.9912, 0.7445], ["O", 0.4665, 0.0869, 0.9064], ["O", 0.6546, 0.8161, 0.9622], ["O", 0.5533, 0.7541, 0.8142], ["Ti", 0.9633, 0.26, 0.8769], ["Ti", 0.4546, 0.2661, 0.7505], ["O", 0.7767, 0.8339, 0.7756], ["N", 0.9528, 0.3738, 0.8497], ["Ti", 0.3318, 0.8163, 0.6834], ["O", 0.9661, 0.501, 0.6566], ["O", 0.1632, 0.7984, 0.6549], ["Hf", 0.3824, 0.5255, 0.7847], ["O", 0.3287, 0.6408, 0.9608], ["O", 0.2109, 0.8491, 0.9072], ["N", 0.356, 0.3417, 0.7671], ["Ti", 0.0046, 0.68, 0.6771], ["O", 0.0182, 0.8491, 0.8128], ["N", 0.787, 0.2637, 0.8994], ["Ti", 0.8595, 0.339, 0.9369], ["O", 0.7856, 0.0721, 0.8638], ["O", 0.5036, 0.4981, 0.6603], ["O", 0.7198, 0.3759, 0.9569], ["O", 0.1681, 0.382, 0.8667], ["O", 0.6702, 0.354, 0.6599], ["O", 0.6693, 0.6777, 0.7001], ["Ti", 0.8783, 0.9548, 0.8789], ["Ti", 0.5443, 0.1311, 0.8253], ["Hf", 0.8276, 0.4483, 0.8682], ["O", 0.0383, 0.096, 0.7751], ["N", 0.8316, 0.6681, 0.6573], ["Hf", 0.6522, 0.9942, 0.6941], ["O", 0.5016, 0.5544, 0.8619], ["O", 0.0429, 0.5605, 0.7435], ["O", 0.6861, 0.3047, 0.835], ["O", 0.1539, 0.8424, 0.9589], ["O", 0.9571, 0.9883, 0.962], ["O", 0.1636, 0.6562, 0.6981], ["Ti", 0.6797, 0.1409, 0.7695], ["O", 0.8485, 0.2937, 0.774], ["Ti", 0.9934, 0.1539, 0.6839], ["N", 0.5194, 0.9734, 0.8568], ["Ti", 0.3372, 0.3125, 0.9412], ["Ti", 0.3359, 0.4343, 0.8794], ["N", 0.4925, 0.9979, 0.662], ["Ti", 0.9137, 0.6234, 0.7454], ["O", 0.361, 0.6794, 0.6566], ["N", 0.8699, 0.5596, 0.784], ["N", 0.0195, 0.8231, 0.7493], ["O", 0.1652, 0.2929, 0.6583], ["O", 0.7792, 0.9649, 0.9125], ["N", 0.3216, 0.4871, 0.7027], ["Ti", 0.6425, 0.6522, 0.8362], ["Ti", 0.4702, 0.2322, 0.8849], ["N", 0.5032, 0.4703, 0.9559], ["Ti", 0.4758, 0.6528, 0.6853], ["Hf", 0.6903, 0.5229, 0.9311], ["Ti", 0.9685, 0.9068, 0.7794], ["O", 0.6519, 0.1788, 0.7053], ["N", 0.1053, 0.6018, 0.8059], ["Ti", 0.0151, 0.7509, 0.9253], ["O", 0.2642, 0.496, 0.8182], ["N", 0.3472, 0.287, 0.8998], ["Ti", 0.3287, 0.991, 0.9399], ["O", 0.3512, 0.1821, 0.6585], ["O", 0.4501, 0.2855, 0.7082], ["Ti", 0.1429, 0.5311, 0.8414], ["N", 0.7602, 0.8361, 0.849], ["O", 0.2597, 0.0936, 0.7512], ["N", 0.6517, 0.0266, 0.8021], ["N", 0.3137, 0.9728, 0.7039], ["Ti", 0.171, 0.2356, 0.7528], ["O", 0.6287, 0.4199, 0.7543], ["O", 0.6372, 0.4002, 0.8922], ["Ti", 0.8367, 0.8516, 0.6829], ["Ti", 0.1608, 0.9779, 0.7216], ["Ti", 0.354, 0.8399, 0.8828], ["Ti", 0.1713, 0.4752, 0.9417], ["Ti", 0.6214, 0.8492, 0.7737], ["O", 0.0011, 0.3388, 0.7024], ["Ti", 0.6909, 0.5384, 0.6809], ["O", 0.5592, 0.5253, 0.8026], ["O", 0.9486, 0.8561, 0.9072], ["O", 0.9712, 0.0076, 0.6568], ["Ti", 0.825, 0.8564, 0.9404], ["Ti", 0.6443, 0.9246, 0.8361], ["O", 0.3274, 0.5158, 0.9147], ["Hf", 0.8261, 0.3488, 0.6856], ["O", 0.0394, 0.3741, 0.9145], ["O", 0.0008, 0.8401, 0.6946], ["N", 0.8545, 0.6967, 0.9553], ["O", 0.828, 0.1951, 0.9593], ["Hf", 0.5005, 0.6957, 0.9323], ["N", 0.8466, 0.0008, 0.7041], ["O", 0.1894, 0.3373, 0.961], ["N", 0.4799, 0.8385, 0.909], ["Ti", 0.0256, 0.4618, 0.7768], ["O", 0.7662, 0.569, 0.8365], ["O", 0.6715, 0.8458, 0.66], ["Ti", 0.3085, 0.3165, 0.6864]]}, "definitions": "The barrier for holes is the channel's valence edge less the insulator's, and that for electrons is the insulator's conduction edge less the channel's. By our own rule, the glass's valence edge passes over one filled level for every 20 anions, which in oxides usually puts it 0.2 to 0.7 eV under the highest, and with nitrogen can put it further. Its conduction edge passes over up to as many empty levels that are spread over fewer than ten atoms.", "run_times": ["r²SCAN and HSE06 on the channel's crystal (4 atoms): 11 s on 16 vCPUs (Intel Xeon).", "melt, quench and vibrations of the glass with PET-MAD, 6 runs (107 atoms): 1,884 to 1,922 s each on 4 vCPUs (AMD EPYC).", "r²SCAN relaxation of the glass in the DFT code, with no result: 953 s on 16 vCPUs (Intel Xeon).", "r²SCAN relaxation of the glass in the DFT code, 5 runs (107 atoms): 453 to 634 s each on 16 vCPUs (Intel Xeon).", "levels of the glass in the DFT code, once with HSE06 and twice with dielectric-dependent PBE0, 5 runs (107 atoms): 403 to 906 s each on 16 vCPUs (AMD EPYC, Intel Xeon).", "melt and quench of the insulator on the channel with PET-MAD, 10 runs (288 atoms): 528 to 2,884 s each on 16 vCPUs (AMD EPYC, Intel Xeon).", "r²SCAN relaxation of the stack in the DFT code, 10 runs (378 atoms): 586 to 856 s each on 16 vCPUs (Intel Xeon)."]}